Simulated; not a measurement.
{"formula": "Sc6Ni5Pt", "space_group": "Cmmm", "property": "orbital make-up of the electronic states", "method": {"name": "r²SCAN, with Löwdin's projections of the states", "program": "our DFT code", "known_error": "In our tests on 61 crystals, our DFT code and VASP agreed within 0.05 eV on a centre and 1 point on a share nine times in ten, but another choice of orbitals often changes a share by 10 to 60% of itself, and typically moves a centre by 0.1 eV, or by 0.3 for an early metal's d and 0.7 for a metal's p."}, "notes": ["Our DFT code projects the states on free atoms' orbitals, made orthogonal by Löwdin's method, and our own script averages over energy, so counts and shares are approximate.", "A shell's centre is the mean energy of the middle 80% of its filled states, over all its element's atoms, and its marks are the means around their 10% and 90% points. Its count includes its share of the bonds, so a formally empty shell has one too.", "Energies are from the Fermi level, and states are counted down to −12 eV, or −17 for Sc 3d. A shell may have gaps between its marks, so its centre is a mean and needn't be a level. Weight in a distant band can pull a mark far out, and the centre too.", "Densities of states are of both spins, and are converged to about 5%, except beside narrow peaks and in dips. Those at the Fermi level are averaged over about 0.1 eV, so beside a steep edge they take in its tail.", "The rest of the states lies in shells that aren't named, such as most elements' outer s, or in no orbital, as between the atoms. Most metals' empty p shells aren't projected on, so their neighbours' counts and shares take in part of that weight.", "The d shell of Sc is wide enough to take in part of the neighbours' states, so its weight in the filled states and at the Fermi level can be too high.", "These states are calculated without spin–orbit coupling, which would split Pt 5d."], "structure": {"cell": {"a": 4.48, "b": 13.439, "c": 6.366}, "sites": [["Sc", "4k", 0, 0, 0.2442], ["Sc", "8n", 0, 0.3307, 0.2473], ["Ni", "2b", 0.5, 0, 0], ["Ni", "4i", 0, 0.1641, 0], ["Ni", "4j", 0, 0.1676, 0.5], ["Pt", "2c", 0.5, 0, 0.5]], "relaxed_in": "r²SCAN", "starting_structure": "a calculated one from the Alexandria database"}, "values": {"filled_shells": {"Sc 3d": {"electrons_per_atom": 1.9, "centre_eV": -2.32, "lower_mark_eV": -4.3, "upper_mark_eV": -0.4}, "Ni 3d": {"electrons_per_atom": 8.9, "centre_eV": -2.05, "lower_mark_eV": -2.8, "upper_mark_eV": -1.2}, "Pt 5d": {"electrons_per_atom": 9.0, "centre_eV": -4.19, "lower_mark_eV": -4.8, "upper_mark_eV": -2.7}}, "states_at_the_fermi_level_per_eV_per_atom": 0.64, "mean_states_per_eV_per_atom_in_ranges_from_the_fermi_level": {"−1.5 to 0 eV": 0.62, "−0.3 to 0 eV": 0.63, "0 to 0.3 eV": 0.67, "0 to 1.5 eV": 0.95}, "shares_at_the_fermi_level_percent": {"Sc 3d": 41, "Ni 3d": 31, "Pt 5d": 2, "the rest": 25}, "states_at_the_fermi_level_per_eV_per_atom_of_its_element": {"Sc 3d": 0.52, "Ni 3d": 0.47, "Pt 5d": 0.18}}, "ground_state": {"method": "r²SCAN", "program": "our DFT code", "energy_above_hull_meV_per_atom": 5, "magnetic_order": "none"}, "notes_on_the_results": {"notes": ["Within 1.5 eV of the Fermi level the density of states, per eV and atom and averaged over about 0.1 eV, is highest (1.54) at +1.15 eV. Within 1.5 eV of the Fermi level it is lowest (0.41) at −0.90 eV."]}, "run_times": {"this_property": ["Our DFT code, r²SCAN single point with density of states (12 atoms, 384 k-points, 2,816-point k-mesh for the density of states): 59 s on 16 vCPUs (AMD EPYC)."]}}